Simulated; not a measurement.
{"formula": "Mn(IO3)2", "space_group": "P2_1", "property": "piezoelectric response", "method": {"name": "r²SCAN, from the Berry phases and stresses of strained cells, the Born charges and the vibrations at Γ, at 0 K, with those charges from Berry phases, and with the electronic permittivity in HSE06, in its magnetic order", "program": "dft", "known_error": "In our tests of r²SCAN on three crystals like wurtzite, d₃₃ was 2 to 20% from the measured one, and a soft crystal's coefficients, or those whose electrons' and atoms' parts largely cancel, can be much further off; none of those tests was on a magnet."}, "notes": ["Perturbation theory here doesn't take r²SCAN with spin, so the electronic permittivity, on which k² and g rest in part, is HSE06's. In our tests HSE06's electronic permittivity was 5% below the measured one in MnO, and 7 to 25% below PBEsol+U's in four oxides.", "The coefficients are the independent ones of one domain, in Voigt's notation, with x along a and y in the plane of a and b. e is for a held strain, and d for a free crystal. Both change sign in the inverted crystal.", "The values leave out spin–orbit coupling.", "The remaining notes are on the crystal's structure and ground state.", "r²SCAN can choose the wrong magnetic order, or give one to a crystal that really has none."], "caution": "The crystal's structure or ground state is in some doubt; see the notes after the results.", "values": {"largest_longitudinal_e_C_per_m2": 1.17, "largest_longitudinal_d_pC_per_N": 47.7, "largest_shear_d_pC_per_N": 38.8, "size_of_hydrostatic_d_pC_per_N": 39.7, "largest_longitudinal_g_mV_m_per_N": 525, "largest_thickness_coupling_k2_percent": 40.3, "largest_shear_thickness_coupling_k2_percent": 26.5, "largest_clamped_film_e31f_C_per_m2": 0.36, "largest_harvesting_figure_GPa": 1.4, "e_C_per_m2": {"e14": 0.08, "e16": 0.66, "e21": 0.63, "e22": 0.91, "e23": 0.74, "e25": 0.07, "e34": 0.81, "e36": -0.04}, "d_pC_per_N": {"d14": 3.1, "d16": 38.4, "d21": -2.8, "d22": 47.7, "d23": -5.3, "d25": 2.0, "d34": 32.0, "d36": -2.6}, "elastic_constants_GPa": {"C11": 87.6, "C12": 21.3, "C13": 27.8, "C22": 23.4, "C23": 27.5, "C33": 92.4, "C44": 25.3, "C55": 29.6, "C66": 17.2, "C15": 0.9, "C25": 0.2, "C35": -1.3, "C46": 0.1}}, "structure": {"cell": {"a": 5.62, "b": 5.108, "c": 9.676, "beta": 90.3}, "sites": [["Mn", "2a", 0.233, 0, 0.2445], ["I", "2a", 0.2622, 0.5695, 0.5671], ["I", "2a", 0.268, 0.0857, 0.8992], ["O", "2a", 0.0102, 0.2337, 0.3787], ["O", "2a", 0.0937, 0.2836, 0.7787], ["O", "2a", 0.1542, 0.2139, 0.0616], ["O", "2a", 0.3356, 0.7772, 0.4204], ["O", "2a", 0.4535, 0.7681, 0.1072], ["O", "2a", 0.4635, 0.7237, 0.6914]], "relaxed_in": "r²SCAN", "starting_structure": "a calculated one from the Materials Project"}, "ground_state": {"method": "r²SCAN", "program": "dft", "energy_above_hull_meV_per_atom": 75, "magnetic_order": "antiferromagnetic"}, "notes_on_the_results": {"notes": ["The longitudinal e is largest in size along (x, y, z) = (0.17, 0.73, 0.66), at +1.17 C/m². Of that, −0.01 comes from the electrons with the atoms held, and +1.18 from the atoms' shifts.", "A plate's most nearly longitudinal thickness vibration has a coupling k² of up to 40.3%, with the plate's normal along b. Along it, the static permittivity with the cell held is 6.0, and the stiffness against stretching is 23 GPa. A shear thickness vibration's k² is up to 26.5%, with the normal along (x, y, z) = (0.75, 0.00, 0.66). Its motion is along (x, y, z) = (0.00, 1.00, 0.00), with an e of 0.75 C/m² in size and a stiffness at zero field of 20.9 GPa. The static permittivity along that normal is 8.4.", "In a film that its substrate holds in the plane, the transverse coefficient e₃₁,f, which is the charge on its faces for a stretch in the plane, is up to 0.36 C/m² in size, with the film's normal along b. With that normal, e₃₁,f is −0.36 C/m² for a stretch along (x, y, z) = (−0.39, 0.00, 0.92), against −0.18 for one across that. Of the −0.36, +0.09 comes from the electrons with the atoms held, and −0.45 from the atoms' shifts, to which the vibration at 316 cm⁻¹ (86% O and 14% I, by kinetic energy) gives −0.23. The harvesting figure e₃₁,f²/ε is up to 1.4 GPa, with the normal along b, where the film's relative permittivity is 10.0.", "In size, the largest longitudinal d is 47.7 pC/N, along b. The largest voltage coefficient g of a plate with electrodes on its faces, which is d over the free crystal's permittivity, both along its normal, is 525 mV m/N, along b. The largest shear coefficient of any cut is 38.8 pC/N in size, with the field along (x, y, z) = (0.93, 0.38, 0.00), and the shear in a plane that contains the field. The hydrostatic coefficient, which is the polarisation that an equal pressure on all sides gives, is 39.7 pC/N in size. For a field along the polar axis, in whichever sense gives the larger result, the least of the three principal strain coefficients is −5.7 pC/N.", "For comparison, the crystal was relaxed again and calculated wholly in PBEsol, with a U of 3.9 eV on Mn. Its volume there is 2.8% smaller. Its gap on the k-mesh is then 2.48 eV. That gives a largest longitudinal e of 1.44 C/m² and d of 57.2 pC/N. That relaxation, and any run in PBEsol with phonons or Berry phases, count in this record's times, but not in its values.", "The remaining notes are on the crystal's structure and ground state.", "Learned potentials relaxed some other structures of this formula and put them higher, and DFT didn't calculate them, so one may still be lower.", "Without a U, the gap in r²SCAN of a compound with moments on an open d shell can be several times too narrow."]}, "run_times": {"this_property": ["r²SCAN finite-difference Γ-point phonons with their ground state (18 atoms, 60 k-points, spin-polarised): 16 min on 16 vCPUs (AMD EPYC).", "r²SCAN single point with Berry-phase polarisation, 64 runs (18 atoms, spin-polarised): from 18 s (75 k-points) to 35 s (90 k-points) on 16 vCPUs (AMD EPYC), summing to 26 min.", "HSE06 single point (18 atoms, 18 k-points, spin-polarised): 38 s on 16 vCPUs (AMD EPYC).", "HSE06 DFPT permittivity and Born charges with their ground state (18 atoms, 18 k-points, further k-points of its own for the field's response, spin-polarised): 8.6 min on 32 vCPUs (AMD EPYC).", "PBEsol+U single point (18 atoms, 36 k-points, spin-polarised): 22 s on 4 vCPUs (AMD EPYC).", "PBEsol+U single point (18 atoms, 144 k-points, spin-polarised): 44 s on 16 vCPUs (AMD EPYC).", "PBEsol+U relaxation (18 atoms, 36 k-points, spin-polarised, 7 steps): 18 s on 16 vCPUs (AMD EPYC).", "PBEsol+U single point with band energies, 3 runs (18 atoms, 144 k-points, spin-polarised): from 33 s (bands at 30 k-points) to 51 s (bands at 142 k-points) on 16 vCPUs (AMD EPYC), summing to 2.2 min.", "PBEsol+U DFPT Γ-point phonons, permittivity and Born charges with their ground state (18 atoms, 60 k-points, further k-points of its own for the field's response, spin-polarised): 3.4 min on 16 vCPUs (AMD EPYC).", "PBEsol+U single point with Berry-phase polarisation, 9 runs (18 atoms, 75 k-points, spin-polarised): 10 to 20 s each on 16 vCPUs (AMD EPYC), summing to 2.3 min.", "Together these used 18 vCPU-hours."]}}